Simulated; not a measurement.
{"material": "amorphous SiO₂/largely crystalline HfO₂ with an oxide layer of Zr", "family": "dipole layers between amorphous silica and largely crystalline hafnia", "design": {"dopant": "Zr", "codopant": null, "share": 50}, "added_cations_1e14_per_cm2": {"Zr": 7.26}, "method": "Learned potentials made this structure. NEP89 quenched the two films, and PET-MAD relaxed them, and then, with every mass set to 25 u, melted the middle of the stack at 5000 K, held it at 3200 K for 4.5 ps, cooled it to 1400 K in 9 ps and then to 100 K, and relaxed it. r²SCAN at 500 eV (PAW, Γ point, dipole correction) then relaxed it for up to 12 steps, towards 0.12 eV/Å. Atoms tagged 0 stayed where the potentials put them, and those tagged 2 moved as one body. The undoped stacks' and crystalline oxides' values were calculated beforehand in the DFT code, with the same PAW files. A threshold shift is the vacuum step of a blank, which is the same stack with a layer of HfO₂, less this stack's.", "check_against_measurements": "This method missed its check: for six elements, differences between mean shifts were 0.32 V off, where 0.25 was allowed and predicting no change gives 0.44. That supports a large change's direction, and not its size. The other quantities are unchecked. No measured shift was compared for Zr.", "limits": "There is no silicon channel, gate metal or fixed charge, and the layer was put at the interface by hand. The potentials have no explicit long-range electrostatics. PET-MAD's energies favour large dipoles more than r²SCAN's do, so it probably exaggerates differences between layers. The slab's free faces can set its gap. The melt's height is fixed by an assumed volume for each oxide, which the added thickness mostly repeats.", "note": "This is one small glass. Its step scatters from glass to glass by 0.6 to 1.2 V, depending on the layer, so only the mean of many is a prediction. A state's shares are as the DFT code divides it among the atoms, and another division would give other shares.", "zero_of_the_shifts": "The blank only adds HfO₂ to HfO₂, which should shift nothing, yet its vacuum step lies 0.26 ± 0.05 V from that of the stack with no layer, for an unknown cause. So the zero of these shifts is unsure by about that much, and those from the blank were mostly more negative than the measured ones. This layer's mean shift is negative from the blank and positive from the stack with no layer, so the calculation doesn't show which way it moves a threshold.", "threshold_shift_of_all_cells_V": {"mean": -0.075, "standard_error": 0.065, "cells": 125, "mean_from_the_stack_with_no_layer": 0.199}, "r2SCAN": {"vacuum_step_hafnia_less_silica_eV": -2.233, "slab_gap_eV": 4.405, "highest_filled_state_shares": {"Si": 0.01, "O": 0.95, "Hf": 0.01, "Zr": 0.02}, "lowest_empty_state_shares": {"Si": 0.0, "O": 0.38, "Hf": 0.3, "Zr": 0.32}, "threshold_shift_V": -0.072, "largest_force_left_eV_per_angstrom": 0.104, "dopants": {"Zr": {"effective_coordination_number": 4.95, "oxygen_bond_angstrom": 2.062, "share_of_its_oxygens_on_Si": 0.57, "share_of_its_oxygens_on_Hf": 0.49}}, "Si_O_Si_bridges": 39, "oxygens_on_one_Si": 19, "O_O_bonds": 0}, "structure_from_the_learned_potentials": {"cell_angstrom": [10.5, 10.5, 29.0], "elements": "Si O Si Si Si O O Si O O Si O O O O O Si O Si O O O O Si O Si Si O O O O Si O O O Si Si Si O O O Si Si Si Si O Si O O O O O O Si O O Si O O O O O O O O O Si O O Si O O Hf Hf O O O O Hf O Hf O O O O O O O Hf O O O O Hf Hf O O O Hf Hf O O Hf Hf O O O Hf O O O O O O O Hf Hf O Hf O O O O O O O O Hf O Hf O Hf Hf O O Hf O Hf O Hf O Hf Hf O O O O Zr Zr O O O Zr Zr O O Zr O O O O O O Zr O O Zr Zr", "tags": "000101000001100001110101011000110100001110110110101011000011010011101011212221211122111211212222122122212211221122212211112211121211211221221111111111111111111111111111", "positions_angstrom": [[4.517, 4.554, 6.089], [3.075, 4.313, 6.782], [4.161, 9.939, 6.106], [8.795, 8.068, 15.236], [8.043, 7.101, 6.172], [4.078, 0.805, 10.197], [4.951, 3.144, 5.432], [3.866, 0.668, 8.587], [1.1, 3.578, 8.449], [8.564, 9.489, 8.537], [5.426, 1.963, 6.449], [1.776, 3.032, 11.362], [5.912, 0.414, 14.306], [9.339, 2.092, 8.177], [1.422, 2.11, 6.342], [8.844, 5.83, 5.575], [1.598, 0.598, 6.922], [2.254, 1.008, 13.714], [3.384, 4.365, 13.108], [7.38, 7.852, 10.414], [9.036, 8.365, 6.234], [3.666, 6.753, 15.977], [6.899, 2.22, 7.015], [7.555, 5.864, 15.904], [2.257, 0.732, 8.4], [6.148, 6.866, 10.815], [8.459, 9.095, 10.157], [7.51, 6.721, 7.669], [4.508, 1.939, 7.803], [8.569, 0.456, 6.28], [1.53, 10.477, 11.126], [0.852, 9.041, 11.463], [5.689, 4.797, 7.196], [4.564, 4.987, 14.175], [2.621, 10.382, 5.886], [6.006, 6.187, 7.968], [9.541, 4.578, 6.29], [8.461, 1.982, 6.796], [4.775, 7.588, 11.357], [5.703, 6.032, 9.509], [0.45, 9.121, 13.036], [9.264, 9.726, 7.07], [4.47, 5.363, 15.808], [2.669, 7.519, 14.956], [1.624, 3.633, 6.896], [0.007, 4.706, 12.665], [0.246, 3.447, 11.693], [5.227, 0.574, 5.634], [6.571, 5.694, 11.85], [0.638, 4.596, 6.031], [3.409, 7.82, 13.534], [5.017, 7.252, 7.247], [10.003, 8.71, 10.595], [3.312, 7.24, 12.024], [9.304, 4.631, 7.924], [4.519, 5.859, 5.098], [5.155, 7.275, 5.621], [0.322, 10.137, 7.115], [7.858, 10.202, 11.21], [2.034, 7.899, 11.263], [6.736, 7.377, 5.237], [0.756, 4.011, 16.346], [4.384, 8.617, 5.199], [4.37, 9.854, 7.745], [7.481, 10.343, 16.573], [7.525, 2.582, 12.887], [8.979, 2.322, 13.566], [8.979, 3.137, 5.774], [7.189, 2.426, 16.438], [10.008, 3.449, 8.809], [4.351, 3.208, 12.496], [8.842, 0.806, 14.25], [3.73, 2.889, 22.382], [1.969, 6.469, 19.771], [8.974, 1.478, 21.897], [3.732, 1.516, 23.856], [1.983, 4.007, 22.08], [3.803, 0.018, 19.988], [0.232, 2.892, 22.377], [7.266, 2.556, 20.112], [5.539, 1.106, 19.757], [3.743, 4.088, 16.492], [5.479, 1.478, 21.896], [3.728, 6.776, 23.827], [3.087, 5.614, 12.12], [0.258, 0.031, 20.151], [5.396, 2.353, 18.205], [1.986, 9.263, 22.068], [5.537, 6.406, 19.792], [7.421, 5.291, 19.778], [7.231, 4.337, 23.901], [10.486, 5.377, 19.556], [3.727, 4.334, 23.902], [0.234, 8.147, 22.348], [5.479, 5.485, 23.466], [8.979, 4.004, 22.085], [3.789, 1.418, 16.01], [3.737, 9.573, 23.886], [8.984, 0.222, 23.474], [8.97, 1.314, 16.394], [5.479, 4.004, 22.09], [0.233, 4.337, 23.895], [7.234, 8.143, 22.352], [3.732, 3.876, 18.655], [0.23, 6.776, 23.82], [5.476, 6.732, 21.874], [3.739, 5.369, 20.132], [0.302, 9.165, 18.614], [5.488, 9.261, 22.071], [1.983, 6.736, 21.87], [0.557, 1.224, 15.873], [2.054, 2.492, 18.137], [7.228, 1.519, 23.858], [0.235, 9.574, 23.886], [0.233, 1.518, 23.847], [9.079, 1.274, 19.748], [3.735, 8.144, 22.35], [7.228, 6.777, 23.829], [7.136, 3.708, 18.275], [1.934, 7.822, 18.274], [5.468, 4.839, 18.488], [9.214, 6.455, 15.129], [8.975, 6.733, 21.871], [7.238, 9.574, 23.892], [8.233, 5.085, 17.178], [3.682, 7.872, 20.205], [9.117, 2.688, 18.139], [1.982, 5.485, 23.459], [0.272, 7.86, 20.25], [7.228, 2.89, 22.383], [0.299, 2.604, 20.142], [5.712, 1.019, 16.253], [8.98, 5.484, 23.461], [2.001, 10.3, 18.25], [7.147, 7.86, 20.194], [5.486, 0.222, 23.475], [1.987, 1.48, 21.895], [0.443, 3.827, 18.33], [8.983, 9.262, 22.069], [1.986, 0.222, 23.472], [7.307, 0.045, 19.538], [2.02, 1.181, 19.771], [3.643, 9.046, 18.548], [3.704, 2.555, 20.241], [10.117, 2.138, 12.448], [5.946, 5.667, 16.266], [2.091, 5.028, 18.377], [7.099, 8.967, 18.106], [0.175, 5.016, 14.638], [9.95, 9.061, 15.754], [9.005, 8.092, 18.355], [5.404, 7.778, 18.272], [8.902, 6.627, 19.782], [2.786, 1.361, 11.707], [2.35, 8.971, 15.587], [1.401, 6.572, 14.705], [7.392, 10.305, 13.185], [5.254, 10.255, 17.873], [9.407, 3.194, 14.831], [8.056, 8.618, 13.893], [2.182, 3.877, 14.089], [7.353, 5.012, 14.476], [9.564, 0.24, 18.017], [6.325, 4.216, 13.066], [9.829, 3.646, 10.372], [7.518, 7.598, 16.225], [2.226, 2.48, 15.688], [1.024, 10.108, 14.646]]}, "structure_after_r2SCAN": {"cell_angstrom": [10.5, 10.5, 29.0], "elements": "Si O Si Si Si O O Si O O Si O O O O O Si O Si O O O O Si O Si Si O O O O Si O O O Si Si Si O O O Si Si Si Si O Si O O O O O O Si O O Si O O O O O O O O O Si O O Si O O Hf Hf O O O O Hf O Hf O O O O O O O Hf O O O O Hf Hf O O O Hf Hf O O Hf Hf O O O Hf O O O O O O O Hf Hf O Hf O O O O O O O O Hf O Hf O Hf Hf O O Hf O Hf O Hf O Hf Hf O O O O Zr Zr O O O Zr Zr O O Zr O O O O O O Zr O O Zr Zr", "tags": "000101000001100001110101011000110100001110110110101011000011010011101011212221211122111211212222122122212211221122212211112211121211211221221111111111111111111111111111", "positions_angstrom": [[4.517, 4.554, 6.089], [3.075, 4.313, 6.782], [4.161, 9.939, 6.106], [9.014, 7.973, 15.115], [8.043, 7.101, 6.172], [4.147, 0.791, 10.179], [4.951, 3.144, 5.432], [3.866, 0.668, 8.587], [1.1, 3.578, 8.449], [8.564, 9.489, 8.537], [5.426, 1.963, 6.449], [1.902, 3.034, 11.24], [6.12, 0.336, 14.253], [9.339, 2.092, 8.177], [1.422, 2.11, 6.342], [8.844, 5.83, 5.575], [1.598, 0.598, 6.922], [2.435, 0.997, 13.694], [3.567, 4.338, 13.001], [7.533, 7.808, 10.424], [9.036, 8.365, 6.234], [3.852, 6.672, 15.886], [6.899, 2.22, 7.015], [7.77, 5.771, 15.78], [2.257, 0.732, 8.4], [6.3, 6.828, 10.805], [8.587, 9.056, 10.13], [7.51, 6.721, 7.669], [4.508, 1.939, 7.803], [8.569, 0.456, 6.28], [1.644, 10.46, 11.11], [1.004, 8.994, 11.384], [5.689, 4.797, 7.196], [4.763, 4.954, 14.047], [2.621, 10.382, 5.886], [6.006, 6.187, 7.968], [9.541, 4.578, 6.29], [8.461, 1.982, 6.796], [4.955, 7.58, 11.371], [5.758, 6.029, 9.516], [0.629, 9.009, 12.962], [9.264, 9.726, 7.07], [4.689, 5.305, 15.684], [2.827, 7.445, 14.902], [1.624, 3.633, 6.896], [0.182, 4.662, 12.615], [0.377, 3.419, 11.616], [5.227, 0.574, 5.634], [6.749, 5.632, 11.8], [0.638, 4.596, 6.031], [3.53, 7.764, 13.469], [5.017, 7.252, 7.247], [10.153, 8.69, 10.507], [3.465, 7.208, 11.951], [9.304, 4.631, 7.924], [4.519, 5.859, 5.098], [5.155, 7.275, 5.621], [0.322, 10.137, 7.115], [8.023, 10.184, 11.168], [2.214, 7.881, 11.158], [6.736, 7.377, 5.237], [1.014, 3.882, 16.259], [4.384, 8.617, 5.199], [4.37, 9.854, 7.745], [7.749, 10.242, 16.486], [7.718, 2.448, 12.84], [9.184, 2.223, 13.5], [8.979, 3.137, 5.774], [7.457, 2.32, 16.337], [10.008, 3.449, 8.809], [4.503, 3.158, 12.391], [9.101, 0.699, 14.172], [4.055, 2.699, 22.273], [2.283, 6.31, 19.658], [9.298, 1.288, 21.788], [4.057, 1.327, 23.747], [2.308, 3.817, 21.971], [4.114, -0.151, 19.906], [0.556, 2.702, 22.268], [7.574, 2.397, 20.022], [5.84, 0.95, 19.661], [4.023, 3.996, 16.366], [5.804, 1.288, 21.787], [4.053, 6.587, 23.718], [3.246, 5.58, 12.018], [0.564, -0.132, 20.054], [5.701, 2.211, 18.113], [2.31, 9.074, 21.959], [5.858, 6.243, 19.674], [7.733, 5.138, 19.668], [7.556, 4.147, 23.791], [10.786, 5.22, 19.436], [4.052, 4.145, 23.793], [0.559, 7.957, 22.239], [5.804, 5.295, 23.357], [9.304, 3.814, 21.976], [4.053, 1.33, 15.953], [4.061, 9.383, 23.777], [9.308, 0.032, 23.365], [9.24, 1.2, 16.315], [5.803, 3.815, 21.981], [0.558, 4.147, 23.786], [7.558, 7.954, 22.243], [4.057, 3.724, 18.532], [0.555, 6.587, 23.711], [5.801, 6.542, 21.765], [4.07, 5.202, 20.008], [0.609, 9.022, 18.514], [5.813, 9.072, 21.962], [2.308, 6.547, 21.761], [0.804, 1.121, 15.815], [2.366, 2.34, 18.032], [7.553, 1.329, 23.748], [0.56, 9.384, 23.777], [0.558, 1.328, 23.738], [9.381, 1.118, 19.646], [4.06, 7.954, 22.241], [7.553, 6.587, 23.72], [7.438, 3.566, 18.168], [2.247, 7.668, 18.175], [5.782, 4.714, 18.329], [9.39, 6.352, 14.998], [9.3, 6.543, 21.762], [7.562, 9.384, 23.782], [8.443, 4.981, 17.048], [3.996, 7.698, 20.102], [9.408, 2.563, 18.046], [2.307, 5.295, 23.35], [0.586, 7.692, 20.138], [7.553, 2.701, 22.274], [0.619, 2.438, 20.04], [5.972, 0.918, 16.191], [9.305, 5.295, 23.352], [2.313, 10.15, 18.165], [7.471, 7.695, 20.089], [5.811, 0.033, 23.366], [2.311, 1.29, 21.786], [0.759, 3.662, 18.239], [9.308, 9.072, 21.96], [2.311, 0.033, 23.363], [7.61, -0.101, 19.436], [2.333, 1.024, 19.664], [3.953, 8.893, 18.463], [4.027, 2.393, 20.129], [10.314, 2.081, 12.371], [6.156, 5.672, 16.118], [2.399, 4.863, 18.289], [7.402, 8.83, 17.988], [0.384, 4.908, 14.583], [10.167, 8.961, 15.642], [9.317, 7.948, 18.247], [5.717, 7.642, 18.182], [9.216, 6.478, 19.666], [2.888, 1.366, 11.663], [2.518, 8.903, 15.525], [1.559, 6.498, 14.679], [7.591, 10.236, 13.13], [5.538, 10.117, 17.782], [9.634, 3.088, 14.76], [8.26, 8.53, 13.792], [2.386, 3.825, 13.991], [7.553, 4.868, 14.376], [9.859, 0.102, 17.925], [6.518, 4.106, 12.958], [9.856, 3.631, 10.377], [7.765, 7.52, 16.14], [2.486, 2.361, 15.565], [1.204, 10.022, 14.555]]}, "run_times": ["melt and quench of 2 cells with the learned potential PET-MAD, 64 runs (168 atoms): 2,068 to 5,684 s each on 4 vCPUs (AMD EPYC, Intel Xeon).", "r²SCAN relaxation, 127 runs (168 atoms): 86 to 1,013 s each on 16 vCPUs (AMD EPYC, Intel Xeon).", "HSE06 single point, 4 runs (168 atoms): 453 to 601 s each on 16 vCPUs (AMD EPYC)."]}